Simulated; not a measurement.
{"formula": "La3Se4", "space_group": "I-43d", "property": "sound speeds, the Debye temperature, and rough estimates of the thermal conductivity", "method": {"name": "Christoffel's equation for sound, starting from the crystal as relaxed in AM05", "program": "VASP 6.6.1", "run_in": "AM05", "by_quantity": ["Debye temperature, longitudinal speed of sound, transverse speed of sound: AM05, from the elastic constants"], "in_general": "The elastic constants, from strained cells in the ground state's own method, give the speeds and the Debye temperature. Cahill's model gives the conductivity of a glass, and Slack's formula a rough one for the crystal, with no scattering calculated and the anharmonicity guessed from Poisson's ratio. In our test on 51 measured crystals, with r²SCAN's elastic constants, Slack's was typically off by a factor of 2.6, either way. The ground state's own program gives the stresses. Our own scripts fit the elastic constants to them, and apply the published formulas."}, "values": {"longitudinal_sound_speed_of_a_polycrystal_in_km/s": 4.08, "shear_sound_speed_of_a_polycrystal_in_km/s": 2.15, "Debye_mean_of_the_sound_speeds_in_km/s": 2.41, "highest_sound_speed_in_any_direction_in_km/s": 4.14, "lowest_sound_speed_in_any_direction_in_km/s": 2.1, "acoustic_impedance_of_a_polycrystal_in_MRayl": 27.6, "Debye_temperature_from_the_elastic_constants_in_K": 243, "least_lattice_thermal_conductivity_at_300_K_by_Cahill's_model_in_W/(m_K)": 0.51, "lattice_thermal_conductivity_at_300_K_by_Slack's_formula_in_W/(m_K)": null}, "structure": {"cell": {"a": 8.962}, "sites": [["La", "12a", 0.375, 0, 0.25], ["Se", "16c", 0.0764, 0.0764, 0.0764]], "relaxed_in": "AM05", "starting_structure": "a measured one from the Crystallography Open Database"}, "notes_on_the_results": {"notes": ["Sound, from the elastic constants by VASP's AM05: in a polycrystal 4.08 km/s lengthwise and 2.15 in shear, from a bulk modulus of 70.8 GPa, a shear modulus of 31.3 GPa and a density of 6.76 g/cm³. Its acoustic impedance is 27.6 MRayl.", "The three waves' speeds in km/s are 4.14, 2.10 and 2.10 along a. Over all directions they range from 2.10 to 4.14.", "Debye temperature: 243 K, from a mean speed of 2.41 km/s, which is over the single crystal's directions and weights the slowest waves most.", "Cahill's model gives 0.51 W/(m K) at 300 K for the conductivity that its lattice would have as a glass, which is roughly the least that it could have.", "In AM05 it is a metal, whose electrons carry and scatter heat, so Slack's estimate is left out."]}, "run_times": {"this_calculation": ["The learned potential PET-OMat, finite-difference Hessian to precondition DFT's relaxation, 2 runs (14 atoms): 8 to 9 s each on 4 vCPUs (Intel Xeon).", "VASP, AM05 relaxation in a fixed cell for the elastic constants, 2 runs (14 atoms, 8×8×8 k-mesh): 10 min (3 steps) and 15 min (4 steps) on 16 vCPUs.", "Together these used 6.8 vCPU-hours."]}}